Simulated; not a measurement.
{"formula": "Rb2TeF7", "space_group": "C2/c", "property": "band gap", "method": {"name": "HSE06, without phonons or spin–orbit coupling, but for the values that name the coupling", "program": "dft", "known_error": "We have no test on such magnets, and in our tests on 44 magnetic insulators of 3d metals HSE06 missed the measured gap by 0.7 eV on average."}, "notes": ["HSE06's band edges were sought on its k-mesh, at points where the ground state's bands lie at or near their edges, and where its own levels pointed to a narrower gap. So a place that symmetry doesn't fix is usually taken from those bands, and is only rough.", "That is with the moments along c, and is only an estimate, since a magnet's band edges may be other states in the two methods.", "Coordinates of k are in the reciprocal axes of the conventional cell.", "The remaining notes are on the crystal's structure and ground state.", "r²SCAN can choose the wrong magnetic order, or give one to a crystal that really has none."], "caution": "The crystal's structure or ground state is in some doubt; see the notes after the results.", "values": {"band_gap_eV": 1.58, "gap_type": "indirect", "valence_top_at": "near k = (0.07, 0.63, −0.03)", "conduction_bottom_at": "Γ", "least_direct_gap_eV": 1.7, "least_direct_gap_at": "zone-boundary point k = (1, 0, −0.5)", "band_gap_with_spin_orbit_eV": 1.58, "sizes_of_the_largest_moments_within_atomic_spheres_μB": {"Te": 0.16, "F": 0.14}}, "structure": {"cell": {"a": 14.412, "b": 6.815, "c": 9.241, "beta": 130.95}, "sites": [["Rb", "8f", 0.1743, 0.0338, 0.2527], ["Te", "4e", 0, 0.5611, 0.25], ["F", "4e", 0, 0.8558, 0.25], ["F", "8f", 0.0779, 0.3663, 0.0172], ["F", "8f", 0.1081, 0.3138, 0.4084], ["F", "8f", 0.1595, 0.3771, 0.8166]], "relaxed_in": "r²SCAN", "starting_structure": "a calculated one from the Alexandria database"}, "ground_state": {"method": "r²SCAN", "program": "dft", "energy_above_hull_meV_per_atom": 43, "band_gap_eV": 0.68, "band_gap_with_spin_orbit_eV": 0.68, "magnetic_order": "antiferromagnetic"}, "notes_on_the_results": {"notes": ["Spin–orbit coupling doesn't change the gap in r²SCAN on this structure, and so is taken not to change HSE06's.", "The remaining notes are on the crystal's structure and ground state.", "The crystal's relaxation moved far from the starting structure.", "By the formula's charges, its Te has a partly filled s shell, so in the real crystal those ions may split into two valences, and have no moments. In our tests the lowest forms of BaBiO₃, SrBiO₃ and BiO₂ had two Bi sites and no moments."]}, "run_times": {"this_property": ["HSE06 single point with band energies (20 atoms, 3×3×3 k-mesh, bands at 8 k-points, spin-polarised): 1.9 min on 16 vCPUs (Intel Xeon)."]}}